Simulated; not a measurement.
{"formula": "SrCoO2Br", "space_group": "Cmcm", "property": "magnetic ground state among collinear orders", "method": {"name": "r²SCAN+U (U = 2.3 eV on Co)", "program": "dft", "known_error": "On oxides and halides with a U in our tests, it told rightly whether a magnet has a net moment or is an antiferromagnet in 158 of 184, missed measured ordered moments by 0.3 μB on average, and gave an order to 10 of 11 that really have none. Its competing phases and elements may have used any of our builds. Put on one zero, their energies agreed within 0.13 meV per atom in nine of ten, but about one magnetic run in fifty ended in another state."}, "notes": ["The moments are spins alone, and a site's is that within a sphere whose radius is about 0.4 of its atom's shortest bond.", "In our tests on oxides, the gap in r²SCAN with a U missed measured ones by 0.5 eV on average, and was about as often too wide as too narrow."], "caution": "Some of these results are doubtful; see the notes after them.", "values": {"magnetic_order": "antiferromagnetic", "kind_of_order_is_decided_in_this_method": true, "net_moment_μB_per_formula_unit": 0.0, "site_moments_μB": {"Co": [1.74, -1.74]}, "list_of_orders": [{"order": "spins opposed in all of the Co–Co pairs at 2.70 Å, all at 5.61 Å and half at 7.04 Å", "energy_meV_per_magnetic_atom": -40}, {"order": "the ground state's order (spins opposed in all of the Co–Co pairs at 2.70 Å, none at 5.61 Å and none at 7.04 Å)", "energy_meV_per_magnetic_atom": -40}, {"order": "spins opposed in all of the Co–Co pairs at 2.70 Å, none at 5.61 Å and all at 7.04 Å", "energy_meV_per_magnetic_atom": -40}, {"order": "spins opposed in half of the Co–Co pairs at 2.70 Å, all at 5.61 Å and half at 7.04 Å", "energy_meV_per_magnetic_atom": -22}, {"order": "parallel spins", "energy_meV_per_magnetic_atom": 0}]}, "structure": {"cell": {"a": 5.606, "b": 12.909, "c": 5.368}, "sites": [["Sr", "4c", 0, 0.1171, 0.25], ["Co", "4c", 0, 0.4885, 0.25], ["O", "8e", 0.2792, 0, 0], ["Br", "4c", 0, 0.7511, 0.25]], "relaxed_in": "r²SCAN+U (U = 2.3 eV on Co)", "starting_structure": "a calculated one from the Alexandria database"}, "ground_state": {"method": "r²SCAN+U", "program": "dft", "energy_above_hull_meV_per_atom": 15}, "notes_on_the_results": {"notes": ["By their coarse meshes of k-points, the list's energies can be several meV off.", "Spins are opposed in all of the Co–Co pairs at 2.70 Å. The spins form alternating (001) layers, 2.7 Å apart.", "This is the lowest state found from 15 collinear starts. The list's distances and energies, per Co, are from rougher runs with fewer k-points, on the structure relaxed from parallel spins. With the two compared states relaxed and with the full k-points, this state lies 42 meV per Co below parallel spins. The list leaves out further states, from −22 up.", "The electrons with a U may settle in several states, and this is the lowest that a search found in this cell. A run that starts from free atoms' orbitals, with high parallel spins, ends instead in another insulating state. That lies 12 meV per atom above the lowest state that a search of the orbitals finds, with both on a starting guess that a learned potential had relaxed and DFT hadn't."]}}